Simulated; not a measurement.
{"conductor": "NiAl (CsCl type)", "boundary": "Σ3 (112)[1-10] symmetric tilt boundary", "disorientation_deg": 60.0, "guest": "Ti in place of Ni", "series": ["The resistance that guests add to the Σ3 (112)[1-10] symmetric tilt boundary of NiAl (CsCl type)", "The resistance that Ti adds to conductors' grain boundaries"], "method": "Landauer transmission at zero bias between two semi-infinite perfect crystals, from plane-wave PAW DFT in our DFT code, in r²SCAN, PBEsol and LAK (the meta-GGA of Lebeda, Aschebrock and Kümmel), all on one structure. The junction's potential comes from a slab of 86 atoms, with about 15 Å or more of each crystal, k-points that span 38 Å or more, a Gaussian smearing of 0.1 eV and no search for lower electronic states. Each crystal's potential comes from a bulk run of its own. The plane waves fade out smoothly around 480 eV in r²SCAN, 360 eV in PBEsol and 570 eV in LAK. The conductance per area, G, is averaged over the electrons' energies at 300 K, with the atoms at rest, and is summed over 944 inequivalent k-points in r²SCAN, which the program refined. With G₁ and G₂ the perfect crystals' ballistic conductances, the specific resistance is 1/G − (1/G₁ + 1/G₂)/2, a formula that takes the arriving electrons' directions to be randomised. 1 fΩ m² is 10⁻¹⁵ Ω m². Those sizes and methods are of the cell with 4.98 guests per nm². The clean boundary has the same cutoffs, in its own repeat.", "structure_found_by": "The clean boundary is flat, ordered and at 0 K. 1,011 trials on interatomic potentials, ranked by the learned potential PET-MAD, proposed its forms, at the crystal's own composition. r²SCAN relaxed the best in a periodic bicrystal, whose boundaries are about 13 Å apart, and this is the lowest that ended soundly, or the simplest that ties with it. It was then set between two perfect crystals at r²SCAN's lattice, which were held at the offset of that bicrystal's grains, and r²SCAN relaxed the 20 Å between them again, in a slab with about 7 Å or more of each. At 1.24 guests per nm², a learned potential proposed the guest's sites, r²SCAN relaxed 4 of them, and the lowest sound one was taken. Each denser cell starts from that site in a smaller repeat, with no new search, so it needn't be the lowest form at its coverage, and whether it would form wasn't calculated. Every cell was relaxed as a bicrystal with guests at one of its two boundaries, whose grains could part and slide, and then between perfect crystals as the clean one was. The guests are an ordered array, and not a random one. The dilute guest had no moment over 0.1 μB, so no cell has spin.", "tests": "On 15 ordered grain boundaries in 11 conductors, 25 Å of each crystal in the slab changed the resistance by at most 0.5%. Relaxing a region about 10 Å thicker around each of those boundaries changed its resistance by at most 2%. As a second code, SIESTA with TBtrans repeated 200 of our smaller ordered boundaries in PBEsol, on the same structures and by the same formula. Of those, 95 had a guest, and 183 were drawn at random. It gave no result on 2 more. Our DFT code's whole resistance differed from SIESTA's by a median 1.3%, and by at most 20%. In seven null tests, in which the guest was the host's own atom in a shaken supercell, the resistance came within 1.5% of the clean boundary's, and our margin for a real change is twice that. Without the refined run, what the guests add in the main method moved by a median 0.2% of the clean boundary's resistance, and by at most 3%, in 51 cells of 19 cases. A null test at copper's coherent twin was then 3.6% off, so without that run the margin is 7% at a boundary that reflects under a tenth.", "lab_check": "We found no usable measurement of what a known amount of an impurity adds to a boundary's resistance. On elemental metals' clean boundaries this method missed its lab check, as in earlier studies, since real polycrystals resisted up to several times as much.", "the_dilute_site": {"about": "In r²SCAN, PBEsol and RPBE, on r²SCAN's structures, scaled to each method's lattice, at a fixed length and at 0 K. A negative energy favours the boundary over the guest's lowest such site in the bulk. In 20 tests, twice the area moved such an energy by about 0.04 eV on average (3 to 6% of the mean size), and by 0.2 eV at most. The lab check above isn't of these energies.", "sort": "in place of Ni", "distance_from_the_boundary's_plane_A": 0.0}, "by_coverage": [{"guests_per_nm2": 1.24, "guests'_spacing_along_their_rows_and_between_those_A": [9.5, 8.5], "doubts": ["Some of these results are doubtful; see the notes after them."], "results": {"r²SCAN": {"specific_resistance_fOhm_m2": 0.634, "conductance_per_fOhm_m2": 0.6292, "perfect_crystal's_ballistic_conductance_per_fOhm_m2": 1.05, "percent_of_channels_reflected": 39.9, "program's_estimate_of_the_k_sum's_error_in_the_conductance_percent": 0.7}, "PBEsol": {"specific_resistance_fOhm_m2": 0.619, "conductance_per_fOhm_m2": 0.6364, "perfect_crystal's_ballistic_conductance_per_fOhm_m2": 1.05, "percent_of_channels_reflected": 39.4, "program's_estimate_of_the_k_sum's_error_in_the_conductance_percent": 0.8}, "LAK": {"specific_resistance_fOhm_m2": 0.651, "conductance_per_fOhm_m2": 0.6217, "perfect_crystal's_ballistic_conductance_per_fOhm_m2": 1.04, "percent_of_channels_reflected": 40.5, "program's_estimate_of_the_k_sum's_error_in_the_conductance_percent": 0.8}}, "clean_boundary's_specific_resistance_fOhm_m2": {"r²SCAN": 0.291, "PBEsol": 0.281, "LAK": 0.306}, "added_resistance_fOhm_m2": {"r²SCAN": 0.343, "PBEsol": 0.338, "LAK": 0.345}, "added_as_percent_of_the_clean": {"r²SCAN": 118, "PBEsol": 120, "LAK": 113}, "agreement": "All 3 methods with a value have it raise the resistance, by 113% to 120%.", "in_r²SCAN": {"guest's_neighbours_within_1.25_times_its_shortest_bonds_A": {"Al": [2.52, 2.64, 2.64, 2.67, 2.7, 2.7, 2.7, 2.7], "Ni": [2.72, 2.72, 2.72, 2.72, 3.01, 3.01]}, "widening_over_the_clean_boundary_A": 0.06, "grains'_slide_from_the_start_A": 0.0, "largest_change_in_a_distance_under_3.5_A_from_the_start_A": 0.02, "guest's_Bader_charge_e": 0.97}, "notes_on_the_results": {"doubts": ["In r²SCAN and PBEsol and LAK this cell or the clean one lacks the second, refined self-consistent run, so their difference is less sure."]}}, {"guests_per_nm2": 2.49, "guests'_spacing_along_their_rows_and_between_those_A": [6.4, 6.3], "doubts": ["Some of these results are doubtful; see the notes after them."], "results": {"r²SCAN": {"specific_resistance_fOhm_m2": 0.691, "conductance_per_fOhm_m2": 0.6078, "perfect_crystal's_ballistic_conductance_per_fOhm_m2": 1.05, "percent_of_channels_reflected": 42.0, "program's_estimate_of_the_k_sum's_error_in_the_conductance_percent": 0.6}, "PBEsol": {"specific_resistance_fOhm_m2": 0.666, "conductance_per_fOhm_m2": 0.6181, "perfect_crystal's_ballistic_conductance_per_fOhm_m2": 1.05, "percent_of_channels_reflected": 41.2, "program's_estimate_of_the_k_sum's_error_in_the_conductance_percent": 0.6}, "LAK": {"specific_resistance_fOhm_m2": 0.716, "conductance_per_fOhm_m2": 0.5977, "perfect_crystal's_ballistic_conductance_per_fOhm_m2": 1.04, "percent_of_channels_reflected": 42.8, "program's_estimate_of_the_k_sum's_error_in_the_conductance_percent": 0.7}}, "clean_boundary's_specific_resistance_fOhm_m2": {"r²SCAN": 0.291, "PBEsol": 0.281, "LAK": 0.306}, "added_resistance_fOhm_m2": {"r²SCAN": 0.4, "PBEsol": 0.385, "LAK": 0.41}, "added_as_percent_of_the_clean": {"r²SCAN": 138, "PBEsol": 137, "LAK": 134}, "agreement": "All 3 methods with a value have it raise the resistance, by 134% to 138%.", "in_r²SCAN": {"guest's_neighbours_within_1.25_times_its_shortest_bonds_A": {"Al": [2.5, 2.65, 2.65, 2.68, 2.69, 2.69, 2.69, 2.69], "Ni": [2.72, 2.72, 2.72, 2.72, 3.04, 3.04]}, "widening_over_the_clean_boundary_A": 0.13, "grains'_slide_from_the_start_A": 0.0, "largest_change_in_a_distance_under_3.5_A_from_the_start_A": 0.31, "guest's_Bader_charge_e": 0.95}, "notes_on_the_results": {"doubts": ["In r²SCAN and PBEsol and LAK this cell or the clean one lacks the second, refined self-consistent run, so their difference is less sure."]}}, {"guests_per_nm2": 4.98, "guests'_spacing_along_their_rows_and_between_those_A": [4.0, 5.0], "doubts": ["Some of these results are doubtful; see the notes after them."], "results": {"r²SCAN": {"specific_resistance_fOhm_m2": 1.38, "conductance_per_fOhm_m2": 0.4283, "perfect_crystal's_ballistic_conductance_per_fOhm_m2": 1.05, "percent_of_channels_reflected": 59.1, "program's_estimate_of_the_k_sum's_error_in_the_conductance_percent": 0.7}, "PBEsol": {"specific_resistance_fOhm_m2": 1.36, "conductance_per_fOhm_m2": 0.432, "perfect_crystal's_ballistic_conductance_per_fOhm_m2": 1.05, "percent_of_channels_reflected": 58.9, "program's_estimate_of_the_k_sum's_error_in_the_conductance_percent": 0.7}, "LAK": {"specific_resistance_fOhm_m2": 1.4, "conductance_per_fOhm_m2": 0.4249, "perfect_crystal's_ballistic_conductance_per_fOhm_m2": 1.05, "percent_of_channels_reflected": 59.4, "program's_estimate_of_the_k_sum's_error_in_the_conductance_percent": 0.7}}, "clean_boundary's_specific_resistance_fOhm_m2": {"r²SCAN": 0.291, "PBEsol": 0.281, "LAK": 0.306}, "added_resistance_fOhm_m2": {"r²SCAN": 1.09, "PBEsol": 1.08, "LAK": 1.09}, "added_as_percent_of_the_clean": {"r²SCAN": 375, "PBEsol": 386, "LAK": 357}, "agreement": "All 3 methods with a value have it raise the resistance, by 357% to 386%.", "in_r²SCAN": {"guest's_neighbours_within_1.25_times_its_shortest_bonds_A": {"Al": [2.45, 2.52, 2.65, 2.65, 2.74, 2.74, 2.74, 2.74], "Ni": [2.73, 2.73, 2.73, 2.73]}, "widening_over_the_clean_boundary_A": 0.26, "grains'_slide_from_the_start_A": 0.01, "largest_change_in_a_distance_under_3.5_A_from_the_start_A": 0.17, "guest's_Bader_charge_e": 0.63}, "notes_on_the_results": {"doubts": ["In r²SCAN and PBEsol and LAK this cell or the clean one lacks the second, refined self-consistent run, so their difference is less sure."]}}], "the_boundary": {"about": "In r²SCAN, for the clean boundary in the periodic bicrystal. A bond joins unlike atoms within 3.1 Å. An atom is disturbed if its neighbours lie, as a root mean square, over a tenth of the shortest bond from their places in either grain.", "lattice_constants_A": [2.864, 2.864, 2.864], "energy_J_m2": 0.427, "excess_volume_A3_per_A2": 0.12, "repeat's_area_A2": 20.1, "the_boundary's_plane_is": "a mirror", "disturbed_atoms_per_nm2": 29.9, "net_bonds_missing_per_nm2": 10.0, "shortest_distances_A": {"bicrystal": {"Al–Al": 2.61, "Al–Ni": 2.43, "Ni–Ni": 2.52}, "bulk": {"Al–Al": 2.86, "Al–Ni": 2.48, "Ni–Ni": 2.86}}}, "structure_at_4.98_guests_per_nm2": {"guest's_place_among_the_atoms_between_counted_from_0": 17, "repeat_in_the_plane_A": [[4.05, 0.0, 0.0], [0.0, 4.9602, 0.0]], "lower_crystal": {"fills_the_heights_below_A": 2.97, "vectors_A": [[4.05, 0.0, 0.0], [0.0, 4.9602, 0.0], [-2.025, 1.6534, 1.1691]], "atoms_A": [["Ni", 1.013, 3.339, 3.554], ["Al", 1.013, 4.166, 5.892]]}, "atoms_between_A": [["Al", 1.013, 0.862, 3.554], ["Ni", 1.013, 3.336, 3.558], ["Al", 3.038, 2.52, 4.725], ["Ni", 3.038, 0.041, 4.711], ["Al", 1.013, 4.177, 5.886], ["Ni", 1.013, 1.703, 5.89], ["Al", 3.038, 0.867, 7.057], ["Ni", 3.038, 3.353, 7.057], ["Ni", 1.013, 0.024, 8.213], ["Al", 1.013, 2.523, 8.24], ["Ni", 3.038, 1.682, 9.381], ["Al", 3.038, 4.16, 9.413], ["Al", 1.013, 0.831, 10.499], ["Ni", 1.013, 3.335, 10.679], ["Al", 3.038, 2.5, 11.705], ["Ni", 3.038, 0.027, 11.79], ["Al", 1.013, 3.823, 13.105], ["Ti", 1.013, 1.308, 13.106], ["Ni", 3.037, 0.029, 14.421], ["Al", 3.038, 2.502, 14.506], ["Ni", 1.013, 3.337, 15.532], ["Al", 1.013, 0.833, 15.713], ["Al", 3.038, 4.162, 16.799], ["Ni", 3.038, 1.685, 16.831], ["Al", 1.013, 2.525, 17.972], ["Ni", 1.013, 0.026, 17.999], ["Ni", 3.038, 3.355, 19.154], ["Al", 3.038, 0.869, 19.154], ["Al", 1.013, 4.179, 20.325], ["Ni", 1.013, 1.705, 20.321], ["Al", 3.038, 2.522, 21.487], ["Ni", 3.038, 0.043, 21.501], ["Al", 1.013, 0.864, 22.658], ["Ni", 1.013, 3.338, 22.654]], "upper_crystal": {"fills_the_heights_above_A": 23.242, "vectors_A": [[-4.05, 0.0, 0.0], [0.0, -4.9602, 0.0], [2.025, -1.6534, 1.1691]], "atoms_A": [["Ni", 1.013, 4.994, 17.981], ["Al", 1.013, 4.168, 20.319]]}}, "run_times": ["r²SCAN relaxation between two leads, in our DFT code (58 atoms): 12 s on one H200.", "r²SCAN relaxation of a bicrystal and its third vector, in our DFT code, 2 runs (88 to 176 atoms): 85 to 177 s each on 32 vCPUs (AMD EPYC, Intel Xeon).", "r²SCAN relaxation of a bicrystal and its third vector, in our DFT code, 2 runs (88 to 176 atoms): 11 s each on one H200.", "r²SCAN relaxation between two leads, in our DFT code, 2 runs (116 to 232 atoms): 16 to 32 s each on one H100.", "r²SCAN transmission in our DFT code, 4 runs (86 to 344 atoms): 40 to 390 s each on one H100.", "PBEsol transmission in our DFT code, 3 runs (86 to 344 atoms): 48 to 231 s each on one H100.", "LAK transmission in our DFT code, 3 runs (86 to 344 atoms): 64 to 1,075 s each on one H100.", "PBEsol transmission in our DFT code (86 atoms): 1,078 s on 32 vCPUs (Intel Xeon).", "LAK transmission in our DFT code (86 atoms): 248 s on 32 vCPUs (AMD EPYC).", "r²SCAN relaxation of a bicrystal and its third vector, in our DFT code, 2 runs (44 atoms): 21 to 60 s each on 16 vCPUs (AMD EPYC).", "r²SCAN relaxation between two leads, in our DFT code (58 atoms): 40 s on 32 vCPUs (AMD EPYC)."]}